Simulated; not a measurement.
{"formula": "Hg2ReBr8", "space_group": "C2/m", "property": "magnetic ground state among collinear orders", "method": {"name": "r²SCAN+rVV10", "program": "dft", "known_error": "On insulators without a U in our tests, it told rightly whether a magnet has a net moment or is an antiferromagnet in 124 of 135, missed measured ordered moments by 0.4 μB on average, and gave an order to 9 of 22 that really have none. Its competing phases and elements may have used any of our builds. Put on one zero, their energies agreed within 0.13 meV per atom in nine of ten, but about one magnetic run in fifty ended in another state."}, "notes": ["The moments are spins alone, and a site's is that within a sphere whose radius is about 0.4 of its atom's shortest bond. That holds only a third to three quarters of a 4d or 5d ion's spin.", "The values with spin–orbit coupling rest on a further run, with no atom moved and the spins started along c. All the others leave it out.", "Without a U, the gap in r²SCAN+rVV10 of a compound with moments on an open d shell can be several times too narrow.", "With spin–orbit coupling a gap in r²SCAN+rVV10 is usually too narrow, so it needn't be nearer the real one than the gap without.", "The magnetic orders were compared without spin–orbit coupling, which is strong on Re, and can change which is lowest."], "caution": "Some of these results are doubtful; see the notes after them.", "structure": {"cell": {"a": 12.348, "b": 8.117, "c": 6.693, "beta": 89.55}, "sites": [["Hg", "4h", 0, 0.2815, 0.5], ["Re", "2a", 0, 0, 0], ["Br", "4i", 0.1212, 0, 0.6966], ["Br", "4i", 0.359, 0, 0.3457], ["Br", "8j", 0.1177, 0.2192, 0.1503]], "relaxed_in": "r²SCAN+rVV10", "starting_structure": "a calculated one from the Alexandria database"}, "values": {"magnetic_order": "antiferromagnetic", "kind_of_order_is_decided_in_this_method": true, "net_moment_μB_per_formula_unit": 0.0, "site_moments_μB": {"Re": [1.88, -1.88]}, "with_spin_orbit": {"sizes_of_spin_moments_μB": {"Re": 1.83}}, "without_it_on_the_same_k_points": {"sizes_of_spin_moments_μB": {"Re": 1.88}}, "list_of_orders": [{"order": "the ground state's order (spins opposed in all of the Re–Re pairs at 6.69 Å and all at 7.39 Å)", "energy_meV_per_magnetic_atom": -32}, {"order": "spins opposed in all of the Re–Re pairs at 6.69 Å and half at 7.39 Å", "energy_meV_per_magnetic_atom": -31}, {"order": "spins opposed in all of the Re–Re pairs at 6.69 Å and none at 7.39 Å", "energy_meV_per_magnetic_atom": -29}, {"order": "spins opposed in none of the Re–Re pairs at 6.69 Å and all at 7.39 Å", "energy_meV_per_magnetic_atom": -5.4}, {"order": "parallel spins", "energy_meV_per_magnetic_atom": 0}]}, "ground_state": {"method": "r²SCAN+rVV10", "program": "dft", "energy_above_hull_meV_per_atom": 16}, "notes_on_the_results": {"notes": ["By their coarse meshes of k-points, the list's energies can be several meV off.", "Spins are opposed in all of the Re–Re pairs at 6.69 Å and in all at 7.39 Å. With its spins parallel, the net moment is 3.00 μB per formula unit, which counts the spin outside the spheres too.", "This is the lowest state found from 22 collinear starts. The list's distances and energies, per Re, are from rougher runs with fewer k-points, on one structure close to the final one. With the two compared states relaxed and with the full k-points, this state lies 31 meV per Re below parallel spins. The list leaves out further states.", "Parallel spins end 444 meV per Re lower from a later start than from their first one, which may come from another structure, other moments or another filling of the orbitals."]}}